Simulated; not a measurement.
{"formula": "Ba2NiO4", "space_group": "I4/mmm", "property": "Bader charges", "method": {"name": "r²SCAN+U (U = 2.4 eV on Ni), with Bader's analysis of the density", "program": "our DFT code", "known_error": "In our tests on over 100 crystals, our DFT code's and VASP's mean charges of an element differed by 0.01 e in the median, and by about 0.3 e at most, in perchlorates, where our DFT code's match a calculation with all the electrons."}, "notes": ["Sites are numbered by element in the order of the structure's list, and are given only where an element's atoms differ by 0.05 e or more.", "A Bader charge is not an oxidation state: in a salt it's usually smaller, and in an alloy it also counts how the atoms share the space.", "Our own script averages the atoms' charges, and gives any maximum of the density on a bond between two like atoms of a non-metal or metalloid to those atoms.", "Electrons between the atoms, as in an electride, count as an atom's unless the density has a maximum there.", "The remaining notes are on the crystal's structure and ground state.", "r²SCAN+U can choose the wrong magnetic order, or give one to a crystal that really has none."], "caution": "The crystal's structure or ground state is in some doubt; see the notes after the results.", "values": {"mean_charges_e": {"Ba": 1.55, "Ni": 1.45, "O": -1.14}, "charges_of_unlike_sites_e": {"O1": -1.1, "O2": -1.18}, "mean_basin_volumes_Å3": {"Ba": 22.5, "Ni": 7.4, "O": 12.8}}, "structure": {"cell": {"a": 3.988, "c": 13.015}, "sites": [["Ba", "4e", 0, 0, 0.3586], ["Ni", "2a", 0, 0, 0], ["O", "4c", 0, 0.5, 0], ["O", "4e", 0, 0, 0.1478]], "relaxed_in": "r²SCAN+U (U = 2.4 eV on Ni)", "starting_structure": "a calculated one from the Alexandria database"}, "ground_state": {"method": "r²SCAN+U", "program": "our DFT code", "energy_above_hull_meV_per_atom": 64, "magnetic_order": "ferrimagnetic"}, "notes_on_the_results": {"notes": ["The remaining notes are on the crystal's structure and ground state.", "The crystal comes out as a metal with its U, which suits insulators: a U favours moments, and an order of charges or orbitals that would open a gap can be missed."]}, "run_times": {"this_property": ["Our DFT code, r²SCAN+U single point with Bader charges (7 atoms, 1,024 k-points, spin-polarised): 31 s on 4 vCPUs (AMD EPYC)."]}}